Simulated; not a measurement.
{"formula": "KMgP", "space_group": "P4/nmm", "property": "Seebeck coefficient against doping and temperature", "of": {"carriers": "electrons"}, "method": {"name": "Boltzmann equation at a constant relaxation time, on HSE06's bands with spin–orbit coupling, as our own script fitted them to its levels and r²SCAN's", "program": "The DFT code and BoltzTraP2 26.3.1", "known_error": "In our only tests with gaps over 1 eV in r²SCAN, on three oxides and TiCoSb, whose gaps reach 2.2 eV, it fell short of all 14 measured coefficients, typically by a third."}, "notes": ["BoltzTraP2 interpolated the bands from 231 k-points that symmetry leaves distinct, and misses further points near the edges by about 1 meV.", "Each mass is that of one parabolic band with as many electrons and the same conductivity or Seebeck coefficient.", "The values without an axis are for grains of all orientations side by side.", "While one sign of carrier conducts, the coefficient depends on how the relaxation time changes with energy, and not on its length. The second set of values has scattering in proportion to the density of states, which in doped crystals missed measurements by more, nearly always falling short, and sometimes had the wrong sign.", "Doping only moves the Fermi level in the static crystal's bands, which is crude at 10²¹ per cm³. Phonon drag and polarons are left out, and whether the crystal can be so doped or so heated isn't calculated.", "The remaining notes are on the crystal's structure and ground state.", "The gap in r²SCAN is typically 20 to 30% too narrow, by our tests."], "caution": "Some of these results are doubtful; see the notes after them.", "structure": {"origin_choice": 2, "cell": {"a": 4.448, "c": 7.562}, "sites": [["K", "2c", 0.25, 0.25, 0.3602], ["Mg", "2a", 0.75, 0.25, 0], ["P", "2c", 0.25, 0.25, 0.8151]], "relaxed_in": "r²SCAN", "starting_structure": "a calculated one from the Materials Project"}, "values": {"net_doping_per_cm3": [1e+18, 1e+19, 1e+20, 1e+21], "seebeck_coefficient_microvolt_per_K": {"300 K": [-301, -126, -36, null], "600 K": [-393, -205, -78, null], "900 K": [-458, -267, -127, null]}, "seebeck_coefficient_with_scattering_by_density_of_states_microvolt_per_K": {"300 K": [-252, -86, -11, null], "600 K": [-338, -153, -19, null], "900 K": [-389, -198, -38, null]}, "seebeck_coefficient_by_axis_microvolt_per_K": {"a": {"300 K": [-300, -125, -36, null], "600 K": [-392, -204, -79, null], "900 K": [-458, -267, -130, null]}, "c": {"300 K": [-302, -127, -37, null], "600 K": [-396, -208, -74, null], "900 K": [-459, -267, -120, null]}}, "conductivity_over_relaxation_time_1e18_per_ohm_m_s": {"300 K": [0.12, 1.2, 9.9, null], "600 K": [0.11, 1.1, 9.5, null], "900 K": [0.11, 1.0, 8.8, null]}, "conductivity_over_relaxation_time_by_axis_1e18_per_ohm_m_s": {"a": {"300 K": [0.13, 1.2, 10, null], "600 K": [0.12, 1.2, 9.8, null], "900 K": [0.11, 1.1, 9.2, null]}, "c": {"300 K": [0.11, 1.0, 9.4, null], "600 K": [0.1, 1.0, 8.8, null], "900 K": [0.095, 0.94, 8.0, null]}}, "fermi_level_above_the_conduction_band_bottom_eV": {"300 K": [-0.02, 0.06, 0.31, null], "600 K": [-0.1, 0.03, 0.29, null], "900 K": [-0.21, -0.02, 0.26, null]}, "conductivity_mass_in_electron_masses": {"300 K": [0.23, 0.24, 0.29, null], "600 K": [0.25, 0.25, 0.3, null], "900 K": [0.27, 0.27, 0.32, null]}, "seebeck_mass_in_electron_masses": {"300 K": [0.22, 0.22, 0.26, null], "600 K": [0.23, 0.23, 0.29, null], "900 K": [0.25, 0.26, 0.35, null]}, "highest_power_factor_over_relaxation_time_1e10_W_per_m_K2_s": {"300 K": 2.1, "600 K": 13, "900 K": 35}, "doping_at_that_power_factor_per_cm3": {"300 K": 3e+20, "600 K": 4e+20, "900 K": 4e+20}, "seebeck_coefficient_at_that_power_factor_microvolt_per_K": {"300 K": -31, "600 K": -72, "900 K": -111}, "with_a_coefficient_of_at_least_100_microvolt_per_K": {"highest_power_factor_over_relaxation_time_1e10_W_per_m_K2_s": {"300 K": 1.9, "600 K": 5.5}, "doping_at_that_power_factor_per_cm3": {"300 K": 8e+18, "600 K": 5e+19}, "seebeck_coefficient_at_that_power_factor_microvolt_per_K": {"300 K": -138, "600 K": -100}}, "gap_of_these_bands_eV": 2.48}, "ground_state": {"method": "r²SCAN", "program": "dft", "energy_above_hull_meV_per_atom": 0, "magnetic_order": "none"}, "notes_on_the_results": {"notes": ["The bands are r²SCAN's, corrected by a fit to HSE06's own levels at 46 k-points. Near the edges the fit misses a point that is left out of it by about 4 meV, on average.", "The bands have a gap of 2.48 eV, against a gap of 2.29 eV in r²SCAN with spin–orbit coupling.", "Within 0.3 eV of their bottom, the conduction bands have minima at Γ (one valley).", "A null Seebeck coefficient at one doping is where the Fermi level would lie over 0.5 eV beyond the gap, which wasn't calculated.", "The highest power factor is sought among the dopings of 10¹⁷ to 10²¹ per cm³ that give the coefficient the carriers' own sign, and leave the Fermi level within 0.5 eV of the gap. At 300, 600 and 900 K it is still rising at one of those limits. At 300 and 600 K its coefficient is under 100 μV/K in size, so the carriers' own conduction of heat would leave a poor thermoelectric."]}, "run_times": {"this_property": ["r²SCAN+SOC single point with band energies, 3 runs (6 atoms, 75 k-points): from 7 s (bands at 40 k-points) to 12 s (bands at 106 k-points) on 16 vCPUs (AMD EPYC), summing to 30 s.", "r²SCAN+SOC single point with band energies (6 atoms, 75 k-points, bands at 12 k-points): 8 s on 4 vCPUs (AMD EPYC).", "Gaussian-process model of a hybrid's correction to the bands, 3 runs: 1 to 2 s each on 4 vCPUs, summing to 4 s.", "HSE06+SOC single point with band energies, 2 runs (6 atoms, 75 k-points, light settings): 35 s (bands at 19 k-points) and 41 s (bands at 15 k-points) on 16 vCPUs (AMD EPYC).", "BoltzTraP2, band interpolation and Boltzmann transport (6 atoms, 7 bands, 231 irreducible k-points): 5 s on 4 vCPUs (Intel Xeon).", "BoltzTraP2, band interpolation and search for valleys (6 atoms, 7 bands, 231 irreducible k-points): 3 s on 4 vCPUs (Intel Xeon).", "Together these used 30 vCPU-minutes."]}}